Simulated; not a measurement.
{"formula": "Sr6ZrO8", "space_group": "Fm-3m", "property": "lattice thermal conductivity", "of": {"temperature_K": 300}, "method": {"name": "the phonons' Boltzmann equation with three-phonon, four-phonon and isotope scattering, and wave-like tunnelling between branches, on forces from r²SCAN", "program": "The DFT code, phono3py 4.13 and FourPhonon 1.3, with our own scripts for the force constants", "known_error": "In our test of r²SCAN near 300 K on 44 crystals that are bonded in three dimensions, it lay typically 13% above single crystals' measured values and 50% above polycrystals', and one in ten was off by a factor of 2."}, "notes": ["The crystal is taken as perfectly ordered, and any mixing of its elements on one kind of site, as in a solid solution, would usually lower the conductivity, and greatly if their masses differ widely.", "The conductivity is a mean over directions, for the perfect lattice as it is at 0 K, whether or not that survives to this temperature.", "The force constants were fitted to the forces in 42 randomly displaced supercells, with Born charges found by perturbation theory with r²SCAN.", "The strongest bonds set the cubic forces' share, which says little of a loosely held atom.", "The carriers' medians are weighted by the heat that each mode carries, and that of the free path needn't be the product of the other two. These medians follow whichever modes still carry the heat, so more scattering can raise them.", "Branches are counted from the lowest at each wavevector.", "The phonons' mesh has 729 wavevectors, and a listed mode's share of the heat is that of all its equivalent wavevectors together. The modes nearest Γ also stand for the longer waves that the mesh misses, so their shares, and those of the lowest frequencies, depend on the mesh.", "Tunnelling between branches is in the conductivity, and is left out of the shares of the heat and of the medians.", "The grains' walls are taken to scatter every phonon.", "Wavevectors q are in the reciprocal axes of the conventional cell.", "The remaining notes are on the crystal's structure and ground state.", "The gap in r²SCAN is typically 20 to 30% too narrow, by our tests."], "structure": {"cell": {"a": 10.145}, "sites": [["Sr", "24d", 0, 0.25, 0.25], ["Zr", "4a", 0, 0, 0], ["O", "8c", 0.25, 0.25, 0.25], ["O", "24e", 0.211, 0, 0]], "relaxed_in": "r²SCAN", "starting_structure": "a calculated one from the Alexandria database"}, "values": {"conductivity_W_per_m_K": 4.8, "isotopically_pure_conductivity_W_per_m_K": 4.8, "conductivity_in_100_nm_grains_W_per_m_K": 3.0, "frequency_below_which_heat_is_carried_in_100_nm_grains_cm-1": {"50%": 81, "90%": 211}, "percent_of_heat_by_the_lowest_three_branches_in_100_nm_grains": 52, "lattice_thermal_diffusivity_mm2_per_s": 2.3, "isochoric_heat_capacity_MJ_per_m3_K": 2.06, "heat_carriers": {"median_free_path_nm": 49, "median_speed_km_per_s": 3.3, "median_lifetime_ps": 15, "percent_of_heat_capacity_that_carries_half_the_heat": 0.51}, "frequency_below_which_heat_is_carried_cm-1": {"50%": 52, "90%": 152}, "percent_of_heat_by_frequency_cm-1": {"0 to 25": 18, "25 to 50": 30, "50 to 75": 18, "75 to 100": 12, "100 to 125": 7, "125 to 150": 4, "150 to 175": 3, "175 to 200": 1, "200 to 225": 1, "over 225": 5}, "percent_of_heat_by_branch": {"1": 25, "2": 21, "3": 23, "4": 5, "5": 2, "6": 9, "7 to 45": 16}, "modes_that_carry_the_most_heat": [{"branch": 3, "at": "q = (1/9, 1/9, 1/9)", "equivalent_wavevectors": 8, "frequency_cm-1": 38, "speed_km_per_s": 5.8, "lifetime_ps": 51, "percent_of_heat": 12.4}, {"branch": 1, "at": "q = (2/9, 2/9, 0)", "equivalent_wavevectors": 12, "frequency_cm-1": 35, "speed_km_per_s": 3.3, "lifetime_ps": 68, "percent_of_heat": 6.3}, {"branch": 1, "at": "q = (2/9, 0, 0)", "equivalent_wavevectors": 6, "frequency_cm-1": 25, "speed_km_per_s": 3.3, "lifetime_ps": 100, "percent_of_heat": 5.7}, {"branch": 2, "at": "q = (2/9, 0, 0)", "equivalent_wavevectors": 6, "frequency_cm-1": 25, "speed_km_per_s": 3.3, "lifetime_ps": 100, "percent_of_heat": 5.7}, {"branch": 2, "at": "q = (1/9, 1/9, 1/9)", "equivalent_wavevectors": 8, "frequency_cm-1": 22, "speed_km_per_s": 3.4, "lifetime_ps": 43, "percent_of_heat": 3.5}, {"branch": 1, "at": "q = (1/9, 1/9, 1/9)", "equivalent_wavevectors": 8, "frequency_cm-1": 22, "speed_km_per_s": 3.4, "lifetime_ps": 43, "percent_of_heat": 3.5}, {"branch": 3, "at": "q = (2/9, 0, 0)", "equivalent_wavevectors": 6, "frequency_cm-1": 44, "speed_km_per_s": 5.9, "lifetime_ps": 18, "percent_of_heat": 3.0}, {"branch": 2, "at": "q = (1/3, 1/9, 1/9)", "equivalent_wavevectors": 24, "frequency_cm-1": 41, "speed_km_per_s": 3.3, "lifetime_ps": 17, "percent_of_heat": 2.8}], "heat_capacity_weighted_anharmonic_linewidth_percent_of_frequency": 2.9, "cubic_forces_at_classical_thermal_displacements_percent_of_harmonic": 16, "four_phonon_percent_of_heat_carrying_phonons_scattering": 5, "tunnelling_percent_of_conductivity": 8}, "ground_state": {"method": "r²SCAN", "program": "dft", "energy_above_hull_meV_per_atom": 19, "magnetic_order": "none"}, "notes_on_the_results": {"notes": ["The conductivity would be 5% higher without four-phonon scattering, and unchanged in the relaxation-time approximation.", "Our own correction for the longest sound waves, which phono3py's mesh samples poorly, gives 15% of the conductivity.", "Tunnelling isn't calculated again for the mean values without four-phonon scattering, with one isotope of each element and in grains, but is held at 0.37 W/(m K).", "By the fitted force constants, the lowest optical mode at Γ is 70 cm⁻¹, with 99% of its kinetic energy on Sr; and the lowest mode of the waves that double the cell, at L, is 69 cm⁻¹, moving the atoms mostly across the wavevector, with 84% of its kinetic energy on Sr.", "A separate calculation of its harmonic spectrum, by frozen waves, found no imaginary mode at its own wavevectors."]}, "run_times": {"this_property": ["Drawing of randomly displaced supercells: 1 s on 4 vCPUs (AMD EPYC).", "r²SCAN single point, 34 runs: from 12 s (60 atoms, 2 k-points) to 25 s (60 atoms, 4 k-points) on 4 vCPUs (AMD EPYC), summing to 10 min.", "r²SCAN single point, 12 runs: from 10 s (45 atoms, 9 k-points) to 18 s (75 atoms, 2×2×2 k-mesh) on 16 vCPUs (AMD EPYC), summing to 2.5 min.", "r²SCAN DFPT permittivity and Born charges with their ground state (15 atoms, 4×4×4 k-mesh, further k-points of its own for the field's response): 13 s on 16 vCPUs (AMD EPYC).", "phono3py and FourPhonon, phonon Boltzmann transport with three-phonon scattering and randomly sampled four-phonon processes, after a fit of force constants to given forces (15 atoms, 729 three-phonon q-points): 91 s on 16 vCPUs (AMD EPYC).", "Together these used 1.8 vCPU-hours."]}}